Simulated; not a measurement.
{"formula": "Cu15Si4", "space_group": "I-43d", "property": "lattice thermal conductivity", "of": {"temperature_K": 600}, "method": {"name": "the phonons' Boltzmann equation with three-phonon, four-phonon and isotope scattering but none by electrons, and wave-like tunnelling between branches, on forces from r²SCAN", "program": "The DFT code, phono3py 4.13 and FourPhonon 1.3, with our own scripts for the force constants", "known_error": "In our tests near 300 K, some in PBEsol, crystals that were too anharmonic for this method or had imaginary modes came out at 0.3 to 4 times the measured value."}, "notes": ["In r²SCAN the crystal has no gap, or one of under 0.1 eV. Heat that electrons carry, which is most of a good metal's, is left out, and so is their scattering of phonons. In our test, InAs, InSb and black phosphorus, whose calculated gaps are under 0.1 eV, came within 13% of their measured conductivities. Cu, TiC and θ-TaN came within 15% of the lattice's part in published calculations that have that scattering, but W was 4 times as high. Al was about 2 to 3.5 times as high as published even without it. TiN, HfN, TaC and NbC, which were checked for their high values, were 4 to 9 times as high as published lattice parts.", "An element's sites are numbered in the order in which the structure lists them.", "The supercells' electrons are smeared by 0.2 eV, which weakens any anomaly that comes from the Fermi surface.", "Wavevectors q are in the reciprocal axes of the conventional cell."], "caution": "Some of these results are doubtful; see the notes after them.", "values": {"conductivity_W_per_m_K": null}, "structure": {"cell": {"a": 9.613}, "sites": [["Cu", "12a", 0.375, 0, 0.25], ["Cu", "48e", 0.0388, 0.3874, 0.1626], ["Si", "16c", 0.2059, 0.2059, 0.2059]], "relaxed_in": "r²SCAN", "starting_structure": "a measured one from the Crystallography Open Database"}, "ground_state": {"method": "r²SCAN", "program": "dft", "energy_above_hull_meV_per_atom": 2, "magnetic_order": "none"}, "notes_on_the_results": {"notes": ["The conductivity isn't settled, since at 600 K the calculated widths of its phonons are on average 10.1% of their frequencies, and we trust this perturbation theory only up to 8%. The fitted force constants give no imaginary phonon.", "The solution itself came to 0.86 W/(m K), as a mean over directions. That and the figures below may be far off, and count as no values. In our tests, crystals that were too anharmonic mostly came out at 0.4 to 0.9 times their measured conductivities, but CuI at 4 times. The force constants were fitted to the forces in 38 randomly displaced supercells, without the long-range forces of Born charges, which need a gap.", "The heat capacity is 3.47 MJ/(m³ K). In displacements as large as classical thermal motion's, the cubic forces are 29% of the harmonic ones. The strongest bonds set that figure, which says little of a loosely held atom. Over all the modes, most of which carry little heat, the phonons' widths are on average 10.1% of their frequencies. Four-phonon collisions make 20% of the scattering of those that carry the heat.", "Half of the heat is carried by phonons below 45 cm⁻¹, and nine tenths below 119, in a spectrum that reaches 329 and whose widest gap runs from 262 to 287. Half is carried by free paths of over 5.1 nm, in modes that hold 0.30% of the heat capacity. Half is carried by phonons that are faster than 2.2 km/s, and half by those that live longer than 2.0 ps. These medians follow whichever modes still carry the heat, so more scattering can raise them.", "By frequency, 39% of the heat is carried below 40 cm⁻¹, and from there, in steps of 20 cm⁻¹, the shares are 27, 12, 8, 4, 3, 1 and 1%, with 5% above 180. By branch, counted from the lowest at each wavevector, the first 6 carry 30, 22, 2, 1, 2 and 12%, and the other 108 together 31%.", "These are the 8 modes with the largest shares of the heat on this mesh of 125 wavevectors, each with its number of equivalent wavevectors, its frequency, speed and lifetime, and their joint share: branch 1 at q = (1/5, 1/5, 0), ×12, 24 cm⁻¹, 2.4 km/s, 7.8 ps, 19.0%; branch 2 at q = (1/5, 1/5, 0), ×12, 29 cm⁻¹, 2.7 km/s, 5.0 ps, 16.6%; branch 6 at q = (1/5, 1/5, 0), ×12, 55 cm⁻¹, 4.5 km/s, 1.2 ps, 10.9%; branch 1 at q = (2/5, 1/5, 1/5), ×24, 42 cm⁻¹, 2.0 km/s, 2.5 ps, 6.6%; branch 9 at q = (2/5, 0, 0), ×6, 70 cm⁻¹, 4.1 km/s, 2.1 ps, 6.6%; branch 13 at q = (2/5, 1/5, 1/5), ×24, 86 cm⁻¹, 2.9 km/s, 1.00 ps, 5.3%; branch 2 at q = (2/5, 1/5, 1/5), ×24, 45 cm⁻¹, 1.9 km/s, 1.5 ps, 3.5%; branch 1 at q = (2/5, 2/5, 0), ×12, 45 cm⁻¹, 1.9 km/s, 2.4 ps, 2.7%. The modes nearest Γ also stand for the longer waves that the mesh misses, so their shares, and those of the lowest frequencies, depend on the mesh. The four-phonon rates are sampled at random, so the lifetime and share of a mode that is scattered mostly that way can be far off.", "It would be 12% higher without four-phonon scattering, the same with one isotope of each element, and the same by relaxation times. Tunnelling between modes gives 58% of it, or 0.50 W/(m K), which is left out of the shares of the heat above. Our own correction for the longest sound waves, which phono3py's mesh samples poorly, gives 10% of the conductivity. In grains of 100 nm, whose walls scatter every phonon, it is 0.83 W/(m K), or 97% as much. Of the heat in those grains, tunnelling aside, half is carried below 54 cm⁻¹ and nine tenths below 126, and the lowest three branches carry 51%. Tunnelling isn't calculated again for the mean values without four-phonon scattering, with one isotope of each element and in grains, but is held at 0.50 W/(m K).", "By the fitted force constants, the lowest optical mode at Γ is 45 cm⁻¹, with 97% of its kinetic energy on Cu (86% on Cu2 and 11% on Cu1); and the lowest mode of the waves that double the cell, at H, is 39 cm⁻¹, with 99% of its kinetic energy on Cu (75% on Cu2 and 25% on Cu1). Under 40 cm⁻¹ the fit can be off by tens of cm⁻¹, and can hide a weak instability.", "At 600 K its phonons are strongly damped. Heat then also shifts their frequencies, which is left out, and can change the value by a third or more.", "A separate calculation of its harmonic spectrum, by frozen waves, found no imaginary mode at its own wavevectors."]}, "run_times": {"this_property": ["Drawing of randomly displaced supercells: 2 s on 4 vCPUs (Intel Xeon).", "r²SCAN single point, 42 runs: from 77 s (152 atoms, 2×2×2 k-mesh) to 10 min (190 atoms, 36 k-points) on 16 vCPUs (AMD EPYC), summing to 2.2 h.", "phono3py and FourPhonon, phonon Boltzmann transport with three-phonon scattering and randomly sampled four-phonon processes, after a fit of force constants to given forces (38 atoms, 125 three-phonon q-points): 2.5 min on 16 vCPUs (AMD EPYC).", "Together these used 35 vCPU-hours."]}}